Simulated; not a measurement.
{"formula": "Gd2NF3", "space_group": "Ibam", "property": "magnetic ground state among collinear orders", "method": {"name": "r²SCAN", "program": "dft", "known_error": "On compounds whose moments are Gd's in our tests, it told rightly whether a magnet has a net moment or is an antiferromagnet in 74 of 88, and gave a net moment to 14 of the 68 antiferromagnets. Its competing phases and elements may have used any of our builds. Put on one zero, their energies agreed within 0.13 meV per atom in nine of ten, but about one magnetic run in fifty ended in another state."}, "notes": ["The moments are spins alone, and a site's is that within a sphere whose radius is about 0.4 of its atom's shortest bond.", "The gap of a halide in r²SCAN is typically 25 to 35% too narrow, by our tests."], "caution": "Some of these results are doubtful; see the notes after them.", "structure": {"cell": {"a": 5.804, "b": 10.983, "c": 5.824}, "sites": [["Gd", "8j", 0.2259, 0.1003, 0], ["N", "4a", 0, 0, 0.25], ["F", "4b", 0.5, 0, 0.25], ["F", "8j", 0.0851, 0.2884, 0]], "relaxed_in": "r²SCAN", "starting_structure": "a calculated one, made by putting other elements into a structure from the Materials Project or the Crystallography Open Database and relaxing it with the learned potential PET-OMat"}, "values": {"magnetic_order": "antiferromagnetic", "kind_of_order_is_decided_in_this_method": true, "net_moment_μB_per_formula_unit": 0.0, "site_moments_μB": {"Gd": [6.83, -6.83]}, "list_of_orders": [{"order": "the ground state's order (spins opposed in all of the Gd–Gd pairs at 3.43 Å, all at 3.65 Å and all at 4.39 Å)", "energy_meV_per_magnetic_atom": -2.5}, {"order": "spins opposed in all of the Gd–Gd pairs at 3.43 Å, all at 3.65 Å and none at 4.39 Å", "energy_meV_per_magnetic_atom": -2.4}, {"order": "spins opposed in all of the Gd–Gd pairs at 3.43 Å, none at 3.65 Å and all at 4.39 Å", "energy_meV_per_magnetic_atom": -1.8}, {"order": "spins opposed in all of the Gd–Gd pairs at 3.43 Å, none at 3.65 Å and none at 4.39 Å", "energy_meV_per_magnetic_atom": -1.7}, {"order": "parallel spins", "energy_meV_per_magnetic_atom": 0}]}, "ground_state": {"method": "r²SCAN", "program": "dft", "energy_above_hull_meV_per_atom": 70}, "notes_on_the_results": {"notes": ["By their coarse meshes of k-points, the list's energies can be several meV off.", "The crystal lies 70 meV per atom above another structure of this formula, one built by analogy with a form of La₂NF₃, in space group C2/m.", "Spins are opposed in all of the Gd–Gd pairs at 3.43 Å and in all at 3.65 Å. The spins form alternating (010) layers, 2.2 to 3.3 Å apart. The pairs that F bridges at over 140° are Gd–F–Gd at 4.39 Å (142°), all opposed.", "This is the lowest state found from ten collinear starts. The list's distances and energies, per Gd, are from rougher runs with fewer k-points, on the structure relaxed from parallel spins. With the full k-points, and relaxed only where that promised a gain, this state lies 2.5 meV per Gd below parallel spins. Relaxing this order promised next to no gain, so its structure is the one to which the parallel start relaxed. The list leaves out further states, from −1.3 up."]}}